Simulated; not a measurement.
{"formula": "Cs2AlTe3O12", "space_group": "R-3m", "property": "magnetocrystalline anisotropy and orbital moments", "method": {"name": "r²SCAN with spin–orbit coupling, by second variation with a local stand-in for r²SCAN's exchange–correlation kernel in the spins' response", "program": "dft", "known_error": "On 20 ferromagnetic metals in our tests, given their measured structures and orders, it had the measured easy direction for 15 and the anisotropy constant within a factor of two for 10, but another order can reverse its sign."}, "notes": ["These values belong to the calculated collinear order, which may well not be the real one, and another order would have others.", "The finest k-mesh has 1,400 points, with 144 empty bands and a smearing of 0.1 eV.", "An element's sites are numbered as they come in the structure.", "The remaining notes are on the crystal's structure and ground state.", "Without a U, r²SCAN can turn an insulating oxide or halide with moments into a metal.", "r²SCAN can give a metal moments that are too large, or that the real one lacks, and can choose the wrong order."], "caution": "The crystal's structure or ground state is in some doubt; see the notes after the results.", "structure": {"cell": {"a": 7.216, "c": 17.067}, "sites": [["Cs", "6c", 0, 0, 0.3707], ["Al", "3a", 0, 0, 0], ["Te", "9d", 0.5, 0, 0.5], ["O", "18h", 0.1266, 0.8734, 0.9389], ["O", "18h", 0.1304, 0.8696, 0.1934]], "relaxed_in": "r²SCAN", "starting_structure": "a calculated one from the Materials Project"}, "values": {"anisotropy_constant_MJ_per_m3": null}, "ground_state": {"method": "r²SCAN", "program": "dft", "energy_above_hull_meV_per_atom": 7, "magnetic_order": "ferromagnetic", "kind_of_order_is_decided_in_this_method": false}, "notes_on_the_results": {"notes": ["None of the figures below is given as a value, since it is an oxide or a halide that comes out as a metal, which is often false and then spoils the anisotropy.", "Spin–orbit coupling is added to the collinear state by second variation. In r²SCAN the spin moments within atomic spheres are O1 0.13 μB.", "The easy axis comes out as c. Spins at right angles to it, along a, cost 0.0014 meV per magnetic atom more, so K = 0.0052 MJ/m³, to within about 0.0001 from the k-points and their smearing.", "Orbital moments within atomic spheres are all under 0.002 μB.", "The remaining notes are on the crystal's structure and ground state.", "The magnetic order is undecided, since a rougher run with opposed spins, which are slight within the atomic spheres, ended near or below parallel spins and wasn't followed up.", "The ground state's Fermi level lies about 0.2 eV below a gap of about 1.8 eV, with 1 hole between them for every 18 atoms."]}, "run_times": {"this_property": ["r²SCAN single point with force-theorem magnetic anisotropy, 2 runs (18 atoms, 175 k-points, spin-polarised): 50 s and 3.4 min (1,400-point k-mesh for the non-self-consistent bands) on 16 vCPUs (Intel Xeon).", "pymatgen, Ewald sums of magnetic dipoles: 2 s on 4 vCPUs (AMD EPYC).", "Together these used 68 vCPU-minutes."]}}